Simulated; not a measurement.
{"formula": "C3H3O3F4", "space_group": "C2/c", "property": "Bader charges", "method": {"name": "r²SCAN+rVV10, with Bader's analysis of the density", "program": "our DFT code", "known_error": "In our tests on over 100 crystals, our DFT code's and VASP's mean charges of an element differed by 0.01 e in the median, and by about 0.3 e at most, in perchlorates, where our DFT code's match a calculation with all the electrons."}, "notes": ["Sites are numbered by element in the order of the structure's list, and are given only where an element's atoms differ by 0.05 e or more.", "A Bader charge is not an oxidation state: in a salt it's usually smaller, and in an alloy it also counts how the atoms share the space.", "Our own script averages the atoms' charges, and gives any maximum of the density on a bond between two like atoms of a non-metal or metalloid to those atoms.", "The remaining notes are on the crystal's structure and ground state.", "In a crystal of molecules, the gap in r²SCAN+rVV10 was typically 35 to 45% narrower than by G₀W₀ in our tests."], "structure": {"cell": {"a": 21.492, "b": 4.917, "c": 10.657, "beta": 111.86}, "sites": [["C", "8f", 0.0249, 0.2197, 0.325], ["C", "8f", 0.0984, 0.2806, 0.3415], ["C", "8f", 0.1491, 0.2025, 0.4835], ["H", "8f", 0.1774, 0.287, 0.675], ["H", "8f", 0.2086, 0.1177, 0.8589], ["H", "8f", 0.2444, 0.151, 0.1535], ["O", "8f", 0.1405, 0.3399, 0.5779], ["O", "8f", 0.1917, 0.0285, 0.4949], ["O", "8f", 0.2265, 0.2024, 0.7961], ["F", "8f", 0.0052, 0.4092, 0.3929], ["F", "8f", 0.0237, 0.0262, 0.8802], ["F", "8f", 0.1049, 0.4515, 0.8213], ["F", "8f", 0.1127, 0.8612, 0.7469]], "relaxed_in": "r²SCAN+rVV10", "starting_structure": "a measured one from the Crystallography Open Database"}, "values": {"mean_charges_e": {"C": 1.45, "H": 0.65, "O": -1.23, "F": -0.66}, "charges_of_unlike_sites_e": {"C1": 1.3, "C2": 1.26, "C3": 1.8}, "mean_basin_volumes_Å3": {"C": 4.3, "H": 1.5, "O": 17.5, "F": 14.4}}, "ground_state": {"method": "r²SCAN+rVV10", "program": "our DFT code", "energy_above_hull_meV_per_atom": 175, "magnetic_order": "none"}, "notes_on_the_results": {"notes": ["The basins leave out 2% of the cell, where the density is under 0.001 electrons per bohr³.", "The remaining notes are on the crystal's structure and ground state.", "Its volume ends 9% smaller and its cell's b ends 6% shorter than in the measured structure from which it began. The calculation leaves out thermal and zero-point expansion."]}, "run_times": {"this_property": ["Our DFT code, r²SCAN+rVV10 single point with Bader charges (52 atoms, 80 k-points): 50 s on 16 vCPUs (Intel Xeon)."]}}